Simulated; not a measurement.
{"formula": "Ca2LaPt2", "space_group": "P2_1/m", "property": "orbital make-up of the electronic states", "method": {"name": "r²SCAN, with Löwdin's projections of the states", "program": "our DFT code", "known_error": "In our tests on 61 crystals, our DFT code and VASP agreed within 0.05 eV on a centre and 1 point on a share nine times in ten, but another choice of orbitals often changes a share by 10 to 60% of itself, and typically moves a centre by 0.1 eV, or by 0.3 for an early metal's d and 0.7 for a metal's p."}, "notes": ["Our DFT code projects the states on free atoms' orbitals, made orthogonal by Löwdin's method, and our own script averages over energy, so counts and shares are approximate.", "A shell's centre is the mean energy of the middle 80% of its filled states, over all its element's atoms, and its marks are the means around their 10% and 90% points. Its count includes its share of the bonds, so a formally empty shell has one too.", "Energies are from the Fermi level, and states are counted down to −12 eV, or −17 for La 5d. A shell may have gaps between its marks, so its centre is a mean and needn't be a level. Weight in a distant band can pull a mark far out, and the centre too.", "Densities of states are of both spins, and are converged to about 5%, except beside narrow peaks and in dips. Those at the Fermi level are averaged over about 0.1 eV, so beside a steep edge they take in its tail.", "The rest of the states lies in shells that aren't named, such as most elements' outer s, or in no orbital, as between the atoms. Most metals' empty p shells aren't projected on, so their neighbours' counts and shares take in part of that weight.", "The empty d shell of Ca is projected on for the shares, and not for the counts.", "The d shells of Ca and La are wide enough to take in part of the neighbours' states, so their weight in the filled states and at the Fermi level can be too high.", "The f shell of La is empty in the free atom, so its count is mixed in from other states, and its weight in the filled states and at the Fermi level depends much on the projection.", "These states are calculated without spin–orbit coupling, which would split Pt 5d."], "caution": "The crystal's structure or ground state is in some doubt; see the notes after the results.", "structure": {"cell": {"a": 5.687, "b": 4.506, "c": 10.904, "beta": 96.16}, "sites": [["Ca", "2e", 0.1117, 0.25, 0.3814], ["Ca", "2e", 0.2451, 0.25, 0.0339], ["La", "2e", 0.3912, 0.25, 0.7098], ["Pt", "2e", 0.6451, 0.25, 0.4748], ["Pt", "2e", 0.762, 0.25, 0.1433]], "relaxed_in": "r²SCAN", "starting_structure": "a calculated one from the Alexandria database"}, "values": {"filled_shells": {"La 5d": {"electrons_per_atom": 2.3, "centre_eV": -2.42, "lower_mark_eV": -4.4, "upper_mark_eV": -0.3}, "La 4f": {"electrons_per_atom": 0.2, "centre_eV": -2.55, "lower_mark_eV": -3.8, "upper_mark_eV": -0.4}, "Pt 5d": {"electrons_per_atom": 9.2, "centre_eV": -3.14, "lower_mark_eV": -4.1, "upper_mark_eV": -2.3}}, "states_at_the_fermi_level_per_eV_per_atom": 0.44, "mean_states_per_eV_per_atom_in_ranges_from_the_fermi_level": {"−1.5 to 0 eV": 0.4, "−0.3 to 0 eV": 0.48, "0 to 0.3 eV": 0.44, "0 to 1.5 eV": 0.75}, "shares_at_the_fermi_level_percent": {"La 5d": 33, "Ca 3d": 22, "Pt 5d": 8, "La 4f": 2, "the rest": 34}, "states_at_the_fermi_level_per_eV_per_atom_of_its_element": {"Ca 3d": 0.25, "La 5d": 0.74, "La 4f": 0.054, "Pt 5d": 0.093}}, "ground_state": {"method": "r²SCAN", "program": "our DFT code", "energy_above_hull_meV_per_atom": 72, "magnetic_order": "none"}, "notes_on_the_results": {"notes": ["Within 1.5 eV of the Fermi level the density of states, per eV and atom and averaged over about 0.1 eV, is highest (1.38) at the upper end of that range. Within 1.5 eV of the Fermi level it is lowest (0.10) at −1.35 eV.", "The remaining notes are on the crystal's structure and ground state.", "Another structure of this formula, one from Alexandria in space group P2_1/m too but with its atoms arranged differently, lies 44 meV per atom below the crystal."]}, "run_times": {"this_property": ["Our DFT code, r²SCAN single point with density of states, 2 runs (10 atoms, 224 k-points, 1,080-point k-mesh for the density of states): 29 to 69 s each on 16 vCPUs.", "Of these, the runs added for the analysis of the shells (methods run: r²SCAN) used 18 vCPU-minutes.", "Of these, the runs added for the analysis of the Fermi level (methods run: r²SCAN) used 7.7 vCPU-minutes.", "A calculation may also rest on runs that weren't added for it."]}}